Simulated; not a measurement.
{"formula": "Ba2Pd3Zn", "space_group": "Pmm2", "property": "electric field gradients and quadrupole couplings", "method": {"name": "r²SCAN", "program": "our DFT code", "known_error": "In our tests on 74 crystals, 83 quadrupole couplings of various elements lay typically 10% from the measured ones, and within 25% four times in five, though small ones can be far off."}, "notes": ["The gradients are for atoms at rest. Vzz is the tensor's principal value of largest size. A coupling is the size of eQVzz/h, for the isotope's tabulated quadrupole moment Q (Stone, IAEA, INDC(NDS)-0833, 2021). A site's number counts its element's sites in the structure's order."], "caution": "Some of these results are doubtful; see the notes after them.", "values": {"sites": {"Ba1": {"Vzz_1e21_V_per_m2": -9.82, "asymmetry": 0.28, "isotope": "137Ba", "quadrupole_coupling_size_MHz": 56.0, "highest_NQR_line_MHz": 28.4}, "Ba2": {"Vzz_1e21_V_per_m2": -7.13, "asymmetry": 0.4, "isotope": "137Ba", "quadrupole_coupling_size_MHz": 40.7, "highest_NQR_line_MHz": 20.9}, "Pd1": {"Vzz_1e21_V_per_m2": 7.24, "asymmetry": 0.31, "isotope": "105Pd", "quadrupole_coupling_size_MHz": 116, "highest_NQR_line_MHz": 34.1}, "Pd2": {"Vzz_1e21_V_per_m2": 5.32, "asymmetry": 0.39, "isotope": "105Pd", "quadrupole_coupling_size_MHz": 84.9, "highest_NQR_line_MHz": 24.7}, "Pd3": {"Vzz_1e21_V_per_m2": 7.93, "asymmetry": 0.2, "isotope": "105Pd", "quadrupole_coupling_size_MHz": 127, "highest_NQR_line_MHz": 37.6}, "Zn": {"Vzz_1e21_V_per_m2": 8.63, "asymmetry": 0.06, "Vzz_axis": "along a", "isotope": "67Zn", "quadrupole_coupling_size_MHz": 25.5, "highest_NQR_line_MHz": 7.63}}}, "structure": {"cell": {"a": 4.5, "b": 4.457, "c": 7.845}, "sites": [["Ba", "1a", 0, 0, 0], ["Ba", "1b", 0, 0.5, 0.4689], ["Pd", "1c", 0.5, 0, 0.3231], ["Pd", "1c", 0.5, 0, 0.6648], ["Pd", "1d", 0.5, 0.5, 0.1329], ["Zn", "1d", 0.5, 0.5, 0.815]], "relaxed_in": "r²SCAN", "starting_structure": "a calculated one from the Alexandria database"}, "ground_state": {"method": "r²SCAN", "program": "our DFT code", "energy_above_hull_meV_per_atom": 80, "magnetic_order": "none"}, "notes_on_the_results": {"notes": ["The gradient at Pd1, Pd2 and Pd3 is what is left of large parts that cancel. In our repeats of gradients over 0.3 × 10²¹ V/m² that passed our other checks, our DFT code's and VASP's sizes differed by over a quarter at 3 of 36 sites of Pd and 12 of 55 of Pt.", "At Ba1, Ba2, Pd1, Pd2 and Pd3, a coarser mesh of k-points may change the gradient by up to a quarter, or by 0.04 × 10²¹ V/m² where it is small."]}, "run_times": {"this_property": ["Our DFT code, r²SCAN single point with electric field gradients (6 atoms, 2,548 k-points): 33 s on 16 vCPUs (AMD EPYC).", "Our DFT code, r²SCAN single point with electric field gradients (6 atoms, 1,176 k-points): 40 s on 4 vCPUs (AMD EPYC).", "Together these used 11 vCPU-minutes."]}}